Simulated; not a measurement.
{"property": "XPS core-level shifts at a defect", "host": "β-Ga₂O₃", "formula": "Ga2O3", "space_group": "C2/m", "defect": "Zr on a site of Ga next to an interstitial O", "symbol": "Zr_Ga–O_i(-1)", "charge": -1, "series": ["Core-level shifts of Zr in β-Ga₂O₃", "Core-level shifts of the host's atoms around a guest on a site of Ga next to an interstitial O in β-Ga₂O₃"], "method": "Every value is calculated by DFT, and not measured, in the plane-wave PAW program VASP 6.6.1. The cell has 170 sites, on a lattice from r²SCAN in our DFT code, with one mean-value k-point, a cutoff of 410 eV, a finer grid for the density than usual and the PAW files Ga_d_GW, O and Zr_sv. The start is the lowest state of this charge in an earlier search of many sites, shapes and spins, in r²SCAN and HSE06. Its relaxation is in the meta-GGA r²SCAN, as a closed shell. That state's bonds, charges and core levels are used to choose at most three atoms, within 5.5 Å of the defect. On that structure, r²SCAN, the screened hybrid HSE06 and the GGA PBEsol give each one's binding energy as the difference of two total energies (ΔSCF), without and with a whole core hole. Its electron leaves the cell, the valence electrons relax, and the atoms and the other core electrons are held. The hole has no spin, and there is no spin–orbit coupling. Such an energy holds a constant of the PAW file, so only its shift is given, from a reference in the same supercell. Our own code aligns each cell with the perfect one by its far atoms' core levels, and takes out the potential of a charged defect's images, as Kumagai and Oba's point charges (Phys. Rev. B 89, 195205) in the crystal's calculated static permittivity. Bader charges are from critic2, with the smooth valence density summed in the whole density's basins, so they can differ from all-electron ones. The warm-ups start from neutral atoms' density, which in a charged cell draws a harmless warning from VASP's mixer (BRMIX).", "definitions": "A positive shift is to a higher binding energy. It's that between two peaks of one sample, with one Fermi level, in the limit of few defects. A defect that moves the Fermi level also moves all the peaks together, which isn't counted. A charged defect's own potential is counted, with no screening by free carriers or by a nearby defect of the other sign. The initial-state part is from the Kohn–Sham core level in the ground state, and the screening part is the rest, which is negative where the electrons screen the hole better than at the reference. The final state is the one that an SCF with a closed shell reached, and there are no satellites, widths or intensities. Few atoms lie beside a dilute defect, so a shift doesn't show that its peak could be seen. A small v is a vacancy.", "lab_check": "This method missed its lab check, whose mark was a mean miss of 25%. On 36 shifts of a host's atom with one or two known bonds changed, r²SCAN's mean miss was 0.63 eV, or 56% of the measured shifts' mean size (59% in HSE06 and 52% in PBEsol). Of the 34 that were measured at 0.3 eV or more, it gave 33 the right sign and 1 almost no shift, but it gave the smaller shift of Si–H in silicon the wrong sign. All are lines of O, C, Si, Ge or As, so no metal's line was checked, and none was measured at a lone defect in a bulk crystal. They are of the same bond at a surface, at an interface or in a film, where its strain, screening and charge differ. Our shift was too large in 13 of the 14 where our defect was charged (mostly O–H), and too small in 15 of the 22 where it was neutral. On 6 shifts between two forms of a guest, mostly in heavily doped or implanted samples, r²SCAN's mean miss was 2.55 eV (89%), with every sign right. Most of that miss is from two shifts in SiO₂ between forms of opposite charge, which it made about 2.5 times too large.", "known_error": "In our tests in r²SCAN, a cell about twice as large moved 35 shifts at 16 charged defects by a mean 0.02 eV (1.5% of their mean size) and at most 0.08, and 12 shifts at 6 neutral ones by a mean 0.04 eV (6%) and at most 0.15, at a deep defect in silicon. A cutoff of 600 eV with harder PAW files for the light elements moved 20 shifts by a mean 0.01 eV (0.7%). Like atoms' core levels in the perfect cells differ by up to 0.04 eV, and mostly by under 0.01, so a shift of under 0.1 eV means little. Searching 61 defects again, with three times the random moves, found a lower state at 7 of their 183 stable charges (4%).", "lines": [{"line": "Zr 3d", "atom": "Zr2", "which": "the defect's own Zr", "neighbours_in_r²SCAN": "7 O at 2.04 to 2.33 Å", "Bader_charge_in_r²SCAN_e": 2.61, "against": "the line of Zr_Ga(+1) in the same crystal", "shift_eV": {"r²SCAN": -1.64, "HSE06": -1.69, "PBEsol": -1.57}, "agreement_between_methods": "The three methods agree on the sign. They span 0.12 eV, or 7% of their mean size.", "parts_in_r²SCAN_eV": {"initial_state": -1.55, "screening": -0.09}, "alignment_and_images_included_in_r²SCAN_eV": -0.55, "reference_sites_in_r²SCAN": [{"neighbours": "6 O at 2.02 to 2.18 Å", "Bader_charge_e": 2.68}]}, {"line": "O 1s", "atom": "O1", "which": "part of the defect itself, on no site of O's own or sharing one", "neighbours_in_r²SCAN": "2 Ga at 1.91 to 1.92 Å, 1 Zr at 2.04 Å and 4 O at 2.29 to 2.46 Å", "Bader_charge_in_r²SCAN_e": -1.26, "against": "the mean line of O's sites in the perfect crystal", "shift_eV": {"r²SCAN": -2.22, "HSE06": -2.24, "PBEsol": -2.07}, "agreement_between_methods": "The three methods agree on the sign. They span 0.17 eV, or 8% of their mean size.", "parts_in_r²SCAN_eV": {"initial_state": -2.07, "screening": -0.15}, "alignment_and_images_included_in_r²SCAN_eV": -0.17, "reference_sites_in_r²SCAN": [{"share": 0.33, "neighbours": "4 Ga at 1.87 to 2.08 Å", "Bader_charge_e": -1.31, "shift_from_the_mean_eV": 0.1}, {"share": 0.33, "neighbours": "3 Ga at 1.84 to 1.94 Å", "Bader_charge_e": -1.3, "shift_from_the_mean_eV": 0.12}, {"share": 0.33, "neighbours": "3 Ga at 1.84 to 1.94 Å", "Bader_charge_e": -1.3, "shift_from_the_mean_eV": -0.22}]}, {"line": "Ga 2p", "atom": "Ga3", "which": "the Ga whose bonds the defect changes most, or one of several such, which is on or near a site of its own, 1.9 Å from the nearest part of the defect", "neighbours_in_r²SCAN": "5 O at 1.89 to 1.91 Å", "Bader_charge_in_r²SCAN_e": 1.95, "against": "the line of Ga on the same kind of site in the perfect crystal", "shift_eV": {"r²SCAN": -0.94, "HSE06": -0.96, "PBEsol": -0.92}, "shift_from_the_mean_line_of_all_its_sites_eV": {"r²SCAN": -0.9, "HSE06": -0.92, "PBEsol": -0.85}, "agreement_between_methods": "The three methods agree on the sign. They span 0.04 eV, or 4% of their mean size.", "parts_in_r²SCAN_eV": {"initial_state": -0.93, "screening": -0.01}, "alignment_and_images_included_in_r²SCAN_eV": -0.16, "reference_sites_in_r²SCAN": [{"is_this_atom's": true, "share": 0.5, "neighbours": "4 O at 1.84 to 1.87 Å", "Bader_charge_e": 1.91, "shift_from_the_mean_eV": 0.04}, {"share": 0.5, "neighbours": "6 O at 1.94 to 2.08 Å", "Bader_charge_e": 2.0, "shift_from_the_mean_eV": -0.04}]}], "structure_in_r²SCAN": {"shape": "One O lies between the sites, with 2 Ga at 1.91 to 1.92 Å, 1 Zr at 2.04 Å and 4 O at 2.29 to 2.46 Å. One Zr lies on a 6-fold site of Ga, with 7 O at 2.04 to 2.33 Å. Those two atoms are 2.04 Å apart. The site of Ga that holds Zr is of kind 2 of 2, which has 6 O at 1.94 to 2.07 Å in the perfect crystal.", "largest_force_eV_per_Å": 0.03, "triplet_above_the_closed_shell_at_this_structure_and_k_point_eV": 3.23, "nearest_and_most_shifted_atoms": {"columns": "atom, x, y and z (Å from the defect's middle), Bader charge (e), and initial-state shift (eV; Ga 2p, O 1s and Zr 3d) from its own site in the perfect crystal, or for one of the defect's own atoms from its reference", "rows": ["O1 -0.413 0.000 0.934 -1.26 -2.07", "Zr2 0.413 0.001 -0.933 +2.61 -1.55", "Ga3 0.563 1.439 1.732 +1.95 -0.93", "Ga4 0.562 -1.442 1.736 +1.95 -0.93", "O5 0.382 1.884 -0.099 -1.30 -1.09", "O6 0.387 -1.882 -0.095 -1.30 -1.08", "O7 2.511 -0.002 -0.819 -1.32 -0.23", "O8 -1.481 0.003 -1.874 -1.34 -0.22", "O9 0.663 -1.560 -2.645 -1.33 -0.46", "O10 0.663 1.563 -2.649 -1.33 -0.48", "O11 -2.798 -0.003 1.254 -1.27 -0.62", "O12 1.736 -0.002 2.141 -1.31 -0.99", "O13 -0.759 -1.551 3.099 -1.31 -0.48", "O14 -0.750 1.549 3.103 -1.31 -0.49", "Ga15 -2.827 0.000 -0.562 +1.91 -0.19", "Ga16 -2.639 1.531 2.384 +1.99 -0.28", "Ga17 0.611 3.208 -1.315 +2.00 -0.58"]}, "references": {"Zr_Ga(+1)": "One Zr lies on a 6-fold site of Ga, with 6 O at 2.02 to 2.18 Å. The site of Ga that holds Zr is of kind 2 of 2, which has 6 O at 1.94 to 2.07 Å in the perfect crystal."}, "primitive_cell_Å": ["0.0000 3.0398 0.0000", "-1.3888 0.0000 5.6410", "6.1283 -1.5199 0.0022"], "supercell_matrix": [[-2, -2, -1], [-4, 1, 0], [1, -1, -2]], "nearest_image_Å": 12.6}, "run_times": ["r²SCAN relaxation in VASP, with core levels and a triplet's single point, 2 runs (170 to 171 atoms): 1,655 to 1,705 s each on 16 vCPUs (AMD EPYC, Intel Xeon).", "r²SCAN relaxation of the perfect cell in VASP, with core levels (170 atoms): 1,010 s on 16 vCPUs (AMD EPYC).", "r²SCAN single point in VASP, and its Bader charges in critic2, 3 runs (170 to 171 atoms): 566 to 638 s each on 16 vCPUs (AMD EPYC, Intel Xeon).", "r²SCAN single points without a core hole and with each, in VASP, from a semilocal warm-up, 4 runs (170 to 171 atoms): 1,237 to 2,180 s each on 16 vCPUs (AMD EPYC).", "HSE06 single point without a core hole, in VASP, from a semilocal warm-up, 3 runs (170 to 171 atoms): 2,408 to 3,447 s each on 16 vCPUs (AMD EPYC).", "HSE06 single point with a core hole, in VASP, from a semilocal warm-up, 9 runs (170 to 171 atoms): 2,048 to 4,114 s each on 16 vCPUs (AMD EPYC, Intel Xeon).", "PBEsol single points without a core hole and with each, in VASP, from a semilocal warm-up, 4 runs (170 to 171 atoms): 679 to 1,203 s each on 16 vCPUs (AMD EPYC, Intel Xeon).", "PBEsol single point without a core hole, in VASP, from a semilocal warm-up (170 atoms): 371 s on 16 vCPUs (AMD EPYC)."]}